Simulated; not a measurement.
{"formula": "Sr3Al3NbSi2O14", "space_group": "P321", "property": "second-order optical susceptibility", "method": {"name": "r²SCAN perturbation theory to third order, for the electrons at low frequency with the ions held", "program": "The DFT code, with our own scripts for the figures over directions", "known_error": "In our tests on 17 crystals with gaps over 1.5 eV in r²SCAN, a main entry was typically 15% from the one measured with infrared light and at worst 3 times it, in NaNO₂, and small entries were far rougher."}, "notes": ["The response has local fields but no excitons, and keeps r²SCAN's own gap, which is about 4.5 eV on its k-mesh, though a mesh can miss the band edges.", "d is half of χ⁽²⁾, in Voigt's notation with x along a and z along c. Symmetry, and Kleinman's at low frequency, gives the entries that aren't listed, and all change sign in the inverted crystal.", "A powder's d is Kurtz and Perry's root mean square over orientations, which ignores phase matching. The largest d is a size, without its sign.", "Miller's ratio is the powder's d over the cube of the mean linear susceptibility.", "The remaining notes are on the crystal's structure and ground state.", "In a wide-gap oxide of Ti, V, Nb, Ta, Mo or W, the gap in r²SCAN is typically 0 to 15% below the measured edge of absorption, by our tests."], "values": {"powder_d_pm_per_V": 0.58, "largest_d_with_pump_and_harmonic_polarised_alike_pm_per_V": 0.84, "light_polarised_for_that_d": "along a", "d_pm_per_V": {"d11": -0.84}, "refractive_indices_for_light_polarised": {"across c": 1.749, "along c": 1.788}, "miller_ratio_pm_per_V": 0.062}, "structure": {"cell": {"a": 8.229, "c": 5.009}, "sites": [["Sr", "3e", 0.426, 0, 0], ["Al", "3f", 0.7421, 0, 0.5], ["Nb", "1a", 0, 0, 0], ["Si", "2d", "1/3", "2/3", 0.4708], ["O", "2d", "1/3", "2/3", 0.7897], ["O", "6g", 0.1026, 0.2231, 0.7632], ["O", "6g", 0.1649, 0.6938, 0.3412]], "relaxed_in": "r²SCAN", "starting_structure": "a calculated one from the Materials Cloud three-dimensional crystals database, as copied in the data set Massive Atomic Diversity"}, "ground_state": {"method": "r²SCAN", "program": "dft", "energy_above_hull_meV_per_atom": 0, "magnetic_order": "none"}, "run_times": {"this_property": ["r²SCAN DFPT Raman tensors and χ⁽²⁾ with their ground state (23 atoms, 12 k-points, 36-point k-mesh for the density and further k-points of its own for the field's response): 65 s on 16 vCPUs (AMD EPYC)."]}}